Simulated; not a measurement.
{"formula": "BaSr2In6O12", "space_group": "P-6", "property": "spin–orbit splittings at the band edges", "method": {"name": "r²SCAN with spin–orbit coupling", "program": "dft", "known_error": "In our tests on 11 semiconductors with no atom heavier than tellurium, r²SCAN's split-off energies were typically 5% under the measured ones (in Carrier and Wei, arXiv:cond-mat/0403409), while its gaps are usually too narrow, and its spin splittings have had only one test against measurement (Sakano et al., arXiv:1205.3005)."}, "notes": ["The bands, and so the gap, were made self-consistent with spin–orbit coupling, with no atom moved.", "Coordinates of k are in the reciprocal axes of the conventional cell.", "The remaining notes are on the crystal's structure and ground state.", "The gap in r²SCAN is typically 20 to 30% too narrow, by our tests."], "structure": {"cell": {"a": 9.996, "c": 3.313}, "sites": [["Ba", "1a", 0, 0, 0], ["Sr", "1c", "1/3", "2/3", 0], ["Sr", "1f", "2/3", "1/3", 0.5], ["In", "3j", 0.0016, 0.3506, 0], ["In", "3k", 0.3494, 0.3487, 0.5], ["O", "3j", 0.115, 0.8035, 0], ["O", "3j", 0.5223, 0.3969, 0], ["O", "3k", 0.1215, 0.52, 0.5], ["O", "3k", 0.2873, 0.104, 0.5]], "relaxed_in": "r²SCAN", "starting_structure": "a calculated one from the Alexandria database"}, "values": {"r²SCAN_gap_without_the_coupling_eV": 2.59, "r²SCAN_gap_with_the_coupling_eV": 2.59, "valence_top_at": "near k = (0.5, 0, 0.25)", "conduction_bottom_at": "Γ", "valence_spin_splitting_meV": 3, "conduction_spin_splitting_meV": 0, "conduction_spin_splitting_coefficient_α_eV_Å": "under 0.05"}, "ground_state": {"method": "r²SCAN", "program": "dft", "energy_above_hull_meV_per_atom": 18, "magnetic_order": "none"}, "notes_on_the_results": {"notes": ["Without the coupling, neither edge is a threefold level that lies clear of the other bands, so no split-off energy is given.", "Spins at the valence edge: the band's two branches lie 3.4 meV apart. The edge is a valley away from the k-points at which time reversal makes them meet, so it has no linear coefficient.", "Spins at the conduction edge: the band's two branches lie within 1 meV of each other. Near Γ they have no splitting that is linear in k, or one with a coefficient under 0.05 eV Å."]}, "run_times": {"this_property": ["r²SCAN+SOC single point with band energies (21 atoms, 63 k-points, with a search for the band edges over many further k-points): 53 s on 16 vCPUs (AMD EPYC)."]}}